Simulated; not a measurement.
{"formula": "VMn3Rh4", "space_group": "Pmmm", "property": "orbital make-up of the electronic states", "method": {"name": "r²SCAN, with Löwdin's projections of the states", "program": "our DFT code", "known_error": "In our tests on 61 crystals, our DFT code and VASP agreed within 0.05 eV on a centre and 1 point on a share nine times in ten, but another choice of orbitals often changes a share by 10 to 60% of itself, and typically moves a centre by 0.1 eV, or by 0.3 for an early metal's d and 0.7 for a metal's p."}, "notes": ["Our DFT code projects the states on free atoms' orbitals, made orthogonal by Löwdin's method, and our own script averages over energy, so counts and shares are approximate.", "A shell's centre is the mean energy of the middle 80% of its filled states, over all its element's atoms, and its marks are the means around their 10% and 90% points. Its count includes its share of the bonds, so a formally empty shell has one too.", "Energies are from the Fermi level, and states are counted down to −12 eV, or −17 for V 3d. A shell may have gaps between its marks, so its centre is a mean and needn't be a level. Weight in a distant band can pull a mark far out, and the centre too.", "Densities of states are of both spins, and are converged to about 5%, except beside narrow peaks and in dips. Those at the Fermi level are averaged over about 0.1 eV, so beside a steep edge they take in its tail.", "The rest of the states lies in shells that aren't named, such as most elements' outer s, or in no orbital, as between the atoms. Most metals' empty p shells aren't projected on, so their neighbours' counts and shares take in part of that weight.", "The remaining notes are on the crystal's structure and ground state.", "r²SCAN can give a metal moments that are too large, or that the real one lacks, and can choose the wrong order.", "r²SCAN's large moments on Mn made several metals' volumes over 5% too large in our tests."], "structure": {"cell": {"a": 3.056, "b": 4.29, "c": 8.516}, "sites": [["V", "1a", 0, 0, 0], ["Mn", "1c", 0, 0, 0.5], ["Mn", "2r", 0, 0.5, 0.2531], ["Rh", "1f", 0.5, 0.5, 0], ["Rh", "1h", 0.5, 0.5, 0.5], ["Rh", "2s", 0.5, 0, 0.2366]], "relaxed_in": "r²SCAN", "starting_structure": "a calculated one from the Alexandria database"}, "values": {"filled_shells": {"V 3d": {"electrons_per_atom": 3.7, "centre_eV": -2.76, "lower_mark_eV": -4.8, "upper_mark_eV": -0.5}, "Mn 3d": {"electrons_per_atom": 5.5, "centre_eV": -2.75, "lower_mark_eV": -4.7, "upper_mark_eV": -1.0}, "Rh 4d": {"electrons_per_atom": 8.4, "centre_eV": -2.93, "lower_mark_eV": -4.8, "upper_mark_eV": -1.1}}, "states_at_the_fermi_level_per_eV_per_atom": 0.43, "mean_states_per_eV_per_atom_in_ranges_from_the_fermi_level": {"−1.5 to 0 eV": 0.95, "−0.3 to 0 eV": 0.52, "0 to 0.3 eV": 0.4, "0 to 1.5 eV": 0.85}, "shares_at_the_fermi_level_percent": {"Rh 4d": 36, "V 3d": 30, "Mn 3d": 18, "the rest": 16}, "states_at_the_fermi_level_per_eV_per_atom_of_its_element": {"V 3d": 1.02, "Mn 3d": 0.21, "Rh 4d": 0.31}}, "ground_state": {"method": "r²SCAN", "program": "our DFT code", "energy_above_hull_meV_per_atom": 18, "magnetic_order": "ferromagnetic"}, "notes_on_the_results": {"notes": ["Within 1.5 eV of the Fermi level the density of states, per eV and atom and averaged over about 0.1 eV, is highest (1.93) at the lower end of that range. Within 1.5 eV of the Fermi level it is lowest (0.40) at +0.10 eV.", "The remaining notes are on the crystal's structure and ground state.", "The crystal lies 18 meV per atom above another structure of this formula, one from our own calculations in space group Cmcm."]}, "run_times": {"this_property": ["Our DFT code, r²SCAN single point with density of states, 2 runs (8 atoms, 2,520-point k-mesh for the density of states, spin-polarised): 45 s (384 k-points) and 94 s (1,638 k-points) on 16 vCPUs (AMD EPYC)."]}}